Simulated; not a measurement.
{"series": "On α-cristobalite SiO₂(101) with 4.9 F per nm², one Si atom takes 1 of an anionic ligand in exchange for the surface's halide", "what_changes": "the ligand", "about": "These values are gathered from the members' own records, and the series may have further members that aren't given here. A pair of members is compared in the methods that have both. The methods disagree on it if two put it in opposite orders, each by more than any stated margin, and it's otherwise too close to tell if one is within that margin. Signs are counted likewise. A percentage is null where the mean size is within the margin. Agreement between methods doesn't show that they're right.", "quantities": [{"quantity": "the energy to take up the last ligand from its acid, in eV", "methods_and_checks": ["A model of a step in thermal atomic layer etching. Materials and reagents are varied systematically, so this pair needn't be a known or workable etch. Each value is the energy of its equation's right side less the left, so a large positive one is a very unfavourable step. What isn't in square brackets is a gas. Each gas is the one written molecule, though some would condense or form dimers, as those of Al and Ga do strongly. Plane-wave PAW DFT, with no zero-point terms. Learned potentials proposed the structures, r²SCAN+rVV10 converged them, and any other method is a single point on those. RPBE has no dispersion term, so can put a state that dispersion binds, as it does a large adsorbed molecule, far too high. This sort missed our check against the temperatures at which chlorosilanes and TiCl₄ begin to etch fluoride powders, which tests only an order. Over 17 cases, the energy of an atom's whole removal from one flat face in r²SCAN+rVV10 put 28 of 38 like pairs (74%) in the measured order, where the mark was 75% and chance gives 50%. Those cases rest on seven slabs, and no other ligand or sort of surface was tested. With two or more ligands on the atom, one search alone can miss a far lower form. "], "members": [{"member": "Br", "note": "[surface] + HBr → [Si with 1 Br] + HF.", "r²SCAN+rVV10": 0.61, "HSE06-D3(BJ)": 0.45, "rev-vdW-DF2": 0.55, "RPBE": 0.6, "ωB97M-V": 0.57}, {"member": "CF₃COO", "note": "[surface] + CF₃COOH → [Si with 1 CF₃COO] + HF.", "r²SCAN+rVV10": 0.55, "HSE06-D3(BJ)": 0.5, "rev-vdW-DF2": 0.54, "RPBE": 0.81, "ωB97M-V": 0.49}, {"member": "CH₃", "note": "[surface] + CH₄ → [Si with 1 CH₃] + HF.", "r²SCAN+rVV10": 1.43, "HSE06-D3(BJ)": 1.27, "rev-vdW-DF2": 1.29, "RPBE": 1.35, "ωB97M-V": 1.35}, {"member": "CH₃COO", "note": "[surface] + CH₃COOH → [Si with 1 CH₃COO] + HF.", "r²SCAN+rVV10": 0.49, "HSE06-D3(BJ)": 0.42, "rev-vdW-DF2": 0.46, "RPBE": 0.66, "ωB97M-V": 0.42}, {"member": "Cl", "note": "[surface] + HCl → [Si with 1 Cl] + HF.", "r²SCAN+rVV10": 0.54, "HSE06-D3(BJ)": 0.42, "rev-vdW-DF2": 0.48, "RPBE": 0.52, "ωB97M-V": 0.5}, {"member": "C₂H₅", "note": "[surface] + C₂H₆ → [Si with 1 C₂H₅] + HF.", "r²SCAN+rVV10": 1.42, "HSE06-D3(BJ)": 1.25, "rev-vdW-DF2": 1.27, "RPBE": 1.43, "ωB97M-V": 1.33}, {"member": "H", "note": "[surface] + H₂ → [Si with 1 H] + HF.", "r²SCAN+rVV10": 1.46, "HSE06-D3(BJ)": 1.27, "rev-vdW-DF2": 1.31, "RPBE": 1.16, "ωB97M-V": 1.36}, {"member": "HCOO", "note": "[surface] + HCOOH → [Si with 1 HCOO] + HF.", "r²SCAN+rVV10": 0.57, "HSE06-D3(BJ)": 0.52, "rev-vdW-DF2": 0.55, "RPBE": 0.7, "ωB97M-V": 0.51}, {"member": "I", "note": "[surface] + HI → [Si with 1 I] + HF.", "r²SCAN+rVV10": 0.76, "HSE06-D3(BJ)": 0.53, "rev-vdW-DF2": 0.68, "RPBE": 0.76, "ωB97M-V": 0.71}, {"member": "Me₂amd", "note": "[surface] + H(Me₂amd) → [Si with 1 Me₂amd] + HF. Me₂amd is N,N'-dimethylacetamidinate.", "r²SCAN+rVV10": 0.78, "HSE06-D3(BJ)": 0.61, "rev-vdW-DF2": 0.72, "RPBE": 1.35, "ωB97M-V": 0.65}, {"member": "NH₂", "note": "[surface] + NH₃ → [Si with 1 NH₂] + HF.", "r²SCAN+rVV10": 0.78, "HSE06-D3(BJ)": 0.67, "rev-vdW-DF2": 0.7, "RPBE": 0.79, "ωB97M-V": 0.71}, {"member": "NMe₂", "note": "[surface] + HNMe₂ → [Si with 1 NMe₂] + HF. NMe₂ is dimethylamide.", "r²SCAN+rVV10": 0.69, "HSE06-D3(BJ)": 0.57, "rev-vdW-DF2": 0.61, "RPBE": 1.0, "ωB97M-V": 0.59}, {"member": "OCH₃", "note": "[surface] + CH₃OH → [Si with 1 OCH₃] + HF.", "r²SCAN+rVV10": 0.28, "HSE06-D3(BJ)": 0.22, "rev-vdW-DF2": 0.23, "RPBE": 0.43, "ωB97M-V": 0.22}, {"member": "OH", "note": "[surface] + H₂O → [Si with 1 OH] + HF.", "r²SCAN+rVV10": 0.36, "HSE06-D3(BJ)": 0.31, "rev-vdW-DF2": 0.32, "RPBE": 0.38, "ωB97M-V": 0.33}, {"member": "OiPr", "note": "[surface] + iPrOH → [Si with 1 OiPr] + HF. OiPr is isopropoxide.", "r²SCAN+rVV10": 0.19, "HSE06-D3(BJ)": 0.11, "rev-vdW-DF2": 0.16, "RPBE": 0.55, "ωB97M-V": 0.11}, {"member": "SCH₃", "note": "[surface] + CH₃SH → [Si with 1 SCH₃] + HF.", "r²SCAN+rVV10": 0.84, "HSE06-D3(BJ)": 0.67, "rev-vdW-DF2": 0.74, "RPBE": 0.96, "ωB97M-V": 0.8}, {"member": "acac", "note": "[surface] + Hacac → [Si with 1 acac] + HF. acac is acetylacetonate.", "r²SCAN+rVV10": 0.46, "HSE06-D3(BJ)": 0.4, "rev-vdW-DF2": 0.48, "RPBE": 1.16, "ωB97M-V": 0.33}, {"member": "acnac", "note": "[surface] + Hacnac → [Si with 1 acnac] + HF. acnac is 4-iminopent-2-en-2-olate.", "r²SCAN+rVV10": 0.29, "HSE06-D3(BJ)": 0.2, "rev-vdW-DF2": 0.29, "RPBE": 1.01, "ωB97M-V": 0.2}, {"member": "dmae", "note": "[surface] + Hdmae → [Si with 1 dmae] + HF. dmae is 2-dimethylaminoethoxide.", "r²SCAN+rVV10": -0.04, "HSE06-D3(BJ)": -0.06, "rev-vdW-DF2": -0.03, "RPBE": 0.94, "ωB97M-V": -0.16}, {"member": "hfac", "note": "[surface] + Hhfac → [Si with 1 hfac] + HF. hfac is hexafluoroacetylacetonate.", "r²SCAN+rVV10": 0.64, "HSE06-D3(BJ)": 0.62, "rev-vdW-DF2": 0.71, "RPBE": 1.35, "ωB97M-V": 0.48}, {"member": "tfac", "note": "[surface] + Htfac → [Si with 1 tfac] + HF. tfac is trifluoroacetylacetonate.", "r²SCAN+rVV10": 0.64, "HSE06-D3(BJ)": 0.61, "rev-vdW-DF2": 0.67, "RPBE": 1.37, "ωB97M-V": 0.52}], "agreement": {"margin": 0.03, "all methods but RPBE": {"on_each_member's_sign": {"agree": 20, "disagree": 0, "too_close_to_tell": 1}, "on_each_pair's_order": {"agree": 167, "disagree": 11, "too_close_to_tell": 32}}, "all methods": {"on_each_member's_sign": {"agree": 20, "disagree": 1}, "on_each_pair's_order": {"agree": 125, "disagree": 57, "too_close_to_tell": 28}}, "HSE06-D3(BJ) against r²SCAN+rVV10": {"on_each_member's_sign": {"agree": 21, "disagree": 0}, "on_each_pair's_order": {"agree": 180, "disagree": 7, "too_close_to_tell": 23}, "mean_difference": -0.104, "mean_absolute_difference_as_percent_of_the_mean_size": 15.8, "mean_absolute_difference_in_changes_between_members_as_percent_of_their_mean_size": 16.8}, "rev-vdW-DF2 against r²SCAN+rVV10": {"on_each_member's_sign": {"agree": 20, "disagree": 0, "too_close_to_tell": 1}, "on_each_pair's_order": {"agree": 183, "disagree": 2, "too_close_to_tell": 25}, "mean_difference": -0.0481, "mean_absolute_difference_as_percent_of_the_mean_size": 9.2, "mean_absolute_difference_in_changes_between_members_as_percent_of_their_mean_size": 15.8}, "ωB97M-V against r²SCAN+rVV10": {"on_each_member's_sign": {"agree": 21, "disagree": 0}, "on_each_pair's_order": {"agree": 188, "disagree": 0, "too_close_to_tell": 22}, "mean_difference": -0.0819, "mean_absolute_difference_as_percent_of_the_mean_size": 12.4, "mean_absolute_difference_in_changes_between_members_as_percent_of_their_mean_size": 9.6}, "RPBE against r²SCAN+rVV10": {"on_each_member's_sign": {"agree": 20, "disagree": 1}, "on_each_pair's_order": {"agree": 136, "disagree": 51, "too_close_to_tell": 23}, "mean_difference": 0.264, "mean_absolute_difference_as_percent_of_the_mean_size": 46.0, "mean_absolute_difference_in_changes_between_members_as_percent_of_their_mean_size": 90.3}}}]}